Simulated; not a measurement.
{"formula": "K4ZnAs2", "space_group": "R-3m", "property": "phonon spectrum", "method": {"name": "harmonic phonons by finite displacements in r²SCAN+rVV10", "program": "The DFT code for the forces and phonopy 4.13 for the interpolation, with our own scripts for the force constants and sums", "known_error": "In our tests of r²SCAN on insulators without moments, the highest optical frequency at Γ, without any longitudinal shift, was typically 1.3% from the measured one (91 crystals) and the entropy at 298 K 1.2% (62), with nine in ten within about 6 and 4%, but one soft polar mode was 30% too low."}, "notes": ["The force constants are from frozen waves at 4 distinct wavevectors, on a superlattice that is at least 11 Å across.", "The LO–TO splitting is from Born charges and ε∞ found by perturbation theory with r²SCAN.", "The optical frequencies at Γ are without the shift of the longitudinal modes.", "The sums over the modes are given whether or not the crystal survives to each temperature, and leave out anharmonicity and thermal expansion.", "An instability between the calculated wavevectors could be missed, as could a weak one to a uniform strain.", "The Debye temperature is that of a Debye spectrum with the same mean frequency, and can lie far from the usual one, which rests on the sound waves.", "The dispersion's lines are in the reciprocal axes of the conventional cell, and run from Γ up to the wave that doubles the primitive cell. A point with * is interpolated, which is least sure for the lowest branches, and can make a real mode imaginary. At ζ = 0 the longitudinal modes have their shift for that direction.", "Wavevectors q are in the reciprocal axes of the conventional cell.", "The remaining notes are on the crystal's structure and ground state.", "The gap in r²SCAN+rVV10 is typically 20 to 30% too narrow, by our tests."], "structure": {"cell": {"a": 5.69, "c": 26.706}, "sites": [["K", "6c", 0, 0, 0.2085], ["K", "6c", 0, 0, 0.3829], ["Zn", "3a", 0, 0, 0], ["As", "6c", 0, 0, 0.0854]], "relaxed_in": "r²SCAN+rVV10", "starting_structure": "a measured one from the Crystallography Open Database"}, "values": {"has_imaginary_modes": false, "highest_frequency_cm-1": 346, "optical_frequencies_at_gamma_cm-1": [38, 38, 68, 75, 96, 96, 115, 116, 116, 116, 116, 122, 125, 125, 131, 131, 216, 333], "highest_longitudinal_frequency_at_gamma_cm-1": 346, "frequencies_at_zone_boundary_cm-1": {"q = (0, 0, 3/2)": [20, 20, 28, 28, 56, 75, 82, 99, 99, 107, 107, 113, 117, 122, 122, 125, 125, 131, 131, 222, 346], "q = (1/2, 0, 1/2)": [37, 52, 54, 54, 60, 78, 87, 88, 92, 98, 100, 107, 114, 121, 121, 134, 137, 138, 139, 213, 331], "q = (0, 1/2, 1)": [50, 52, 53, 56, 58, 83, 84, 90, 92, 92, 97, 107, 114, 120, 125, 129, 130, 139, 143, 213, 333]}, "dispersion_cm-1": {"(ζ, 0, 0)": {"ζ = 0": [0, 0, 0, 38, 38, 68, 75, 96, 97, 115, 116, 116, 116, 119, 122, 125, 131, 131, 152, 216, 333], "ζ = 3/8*": [34, 47, 53, 56, 56, 79, 81, 86, 90, 100, 102, 109, 115, 117, 124, 132, 135, 137, 143, 213, 331], "ζ = 3/4*": [36, 42, 45, 56, 60, 65, 71, 93, 94, 100, 108, 111, 118, 118, 122, 129, 132, 136, 141, 215, 337], "ζ = 9/8*": [23, 30, 37, 41, 50, 70, 75, 96, 101, 104, 106, 112, 120, 121, 122, 126, 131, 133, 136, 219, 343], "ζ = 3/2": [50, 52, 53, 56, 58, 83, 84, 90, 92, 92, 97, 107, 114, 120, 125, 129, 130, 139, 143, 213, 333]}, "(ζ, ζ, 0)": {"ζ = 0": [0, 0, 0, 38, 38, 68, 75, 96, 97, 115, 116, 116, 116, 119, 122, 125, 131, 131, 152, 216, 333], "ζ = 1/6*": [27, 41, 52, 56, 57, 67, 75, 87, 94, 99, 110, 114, 115, 119, 120, 130, 135, 136, 147, 214, 331], "ζ = 1/4*": [39, 51, 55, 57, 66, 79, 82, 87, 89, 90, 106, 112, 113, 119, 121, 127, 137, 138, 142, 213, 331], "ζ = 1/3*": [47, 52, 53, 69, 70, 73, 83, 85, 87, 99, 103, 108, 108, 119, 123, 128, 136, 138, 141, 213, 331], "ζ = 1/2": [50, 52, 53, 56, 58, 83, 84, 90, 92, 92, 97, 107, 114, 120, 125, 129, 130, 139, 143, 213, 333]}, "(0, 0, ζ)": {"ζ = 0": [0, 0, 0, 38, 38, 75, 78, 96, 96, 115, 116, 116, 116, 116, 125, 125, 131, 131, 138, 216, 346], "ζ = 3/8*": [6, 6, 20, 37, 37, 75, 78, 96, 96, 113, 113, 115, 118, 118, 125, 125, 131, 131, 136, 217, 346], "ζ = 3/4*": [12, 12, 34, 34, 38, 75, 79, 97, 97, 110, 110, 115, 120, 120, 125, 125, 128, 131, 131, 219, 346], "ζ = 9/8*": [18, 18, 31, 31, 51, 75, 80, 99, 99, 108, 108, 115, 120, 122, 122, 125, 125, 131, 131, 221, 346], "ζ = 3/2": [20, 20, 28, 28, 56, 75, 82, 99, 99, 107, 107, 113, 117, 122, 122, 125, 125, 131, 131, 222, 346]}}, "density_of_states": {"bin_width_cm-1": 20, "percent_of_modes": [0, 4, 17, 9, 17, 18, 21, 4, 0, 0, 5, 0, 0, 0, 0, 0, 4, 0]}, "mean_frequency_cm-1": 111, "mean_frequency_by_element_cm-1": {"K": 100, "Zn": 144, "As": 117}, "debye_temperature_of_the_mean_frequency_K": 214, "widest_gap_cm-1": 109, "branch_groups": [{"branches": 19, "range_cm-1": [0, 152], "kinetic_energy_percent": {"K": 63, "As": 25, "Zn": 12}}, {"branches": 1, "range_cm-1": [213, 222], "kinetic_energy_percent": {"As": 97}}, {"branches": 1, "range_cm-1": [331, 346], "kinetic_energy_percent": {"Zn": 67, "As": 33}}], "zero_point_energy_meV_per_atom": 20.7, "vibrational_free_energy_meV_per_atom": {"50 K": 19, "100 K": 12, "200 K": -17, "298 K": -57, "600 K": -226, "1000 K": -509}, "vibrational_entropy_J_per_K_mol_atoms": {"50 K": 7.9, "100 K": 19.5, "200 K": 34.7, "298 K": 44.3, "600 K": 61.4, "1000 K": 74.1}, "isochoric_heat_capacity_J_per_K_mol_atoms": {"50 K": 12.9, "100 K": 20.0, "200 K": 23.4, "298 K": 24.2, "600 K": 24.7, "1000 K": 24.9}, "isochoric_specific_heat_at_298_K_J_per_g_K": 0.456, "mean_on_site_force_constant_N_per_m": {"K": 26, "Zn": 122, "As": 87}, "rms_displacement_along_one_axis_at_298_K_Å": {"K": 0.18, "Zn": 0.143, "As": 0.152}, "rms_displacement_along_one_axis_at_0_K_Å": {"K": 0.071, "Zn": 0.053, "As": 0.054}, "rms_displacement_by_axis_at_298_K_Å": {"K": {"c": 0.204, "perpendicular to c": 0.167}, "Zn": {"c": 0.139, "perpendicular to c": 0.145}, "As": {"c": 0.138, "perpendicular to c": 0.159}}}, "ground_state": {"method": "r²SCAN+rVV10", "program": "dft", "energy_above_hull_meV_per_atom": 0, "magnetic_order": "none"}, "notes_on_the_results": {"notes": ["The zone's boundary is listed only where a wave doubles the cell. The softest mode there has 58% of its kinetic energy on As and 42% on K, and moves the atoms mostly perpendicular to c."]}, "run_times": {"this_property": ["r²SCAN+rVV10 single point (7 atoms, 128 k-points): 13 s on 4 vCPUs (AMD EPYC).", "r²SCAN+rVV10 single point, 28 runs: from 7 s (7 atoms, 128 k-points) to 20 s (14 atoms, 64 k-points) on 16 vCPUs (AMD EPYC), summing to 6.7 min.", "r²SCAN DFPT permittivity and Born charges with their ground state (7 atoms, 108 k-points, further k-points of its own for the field's response): 25 s on 16 vCPUs (AMD EPYC).", "phonopy, phonon spectrum and thermal properties from given force constants (7 atoms): 2 s on 4 vCPUs (AMD EPYC).", "phonopy, phonon density of states from given force constants (7 atoms): 2 s on 4 vCPUs (AMD EPYC).", "phonopy, phonon dispersion from given force constants (7 atoms): 2 s on 4 vCPUs (AMD EPYC).", "Together these used 1.9 vCPU-hours."]}}